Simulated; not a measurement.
{"material": "amorphous Lu₀.₆B₀.₄O₁.₅ on GaN", "family": "amorphous insulators on GaN and silicon carbide", "design": {"channel": "GaN", "host": "Lu", "guest": "B", "share": 0.4, "nitrogen": 0}, "what": "one periodic stack of amorphous Lu₀.₆B₀.₄O₁.₅ and GaN(0001), with two interfaces", "formula": "Ga120Lu28B18H18N120O78", "method": "Quenched from the melt with the learned potential PET-MAD, and partly relaxed in r²SCAN with the channel's inner planes held. The barriers use this stack's line-up, HSE06 edges for the channel, and dielectric-dependent PBE0 edges for the vibrating glass. The channel is two mirrored halves, whose backs are capped with hydrogen and face each other across a gap.", "check_against_measurements": {"summary": "Barriers for holes were compared with 18 photoemission values from three groups, mostly of simple oxides on GaN. A change of insulator within one group's values was 0.63 eV off, against 1.03 eV for predicting no change, but among the metal oxides alone it was hardly better than predicting no change. Barriers for electrons failed the same check (1.6 eV off, no better than no change), and oxynitrides, the interface's own dipole and the other properties are unchecked.", "properties": {"barrier for holes": {"bar": "missed, with an error in a change of 0.63 eV, where 0.5 was allowed and predicting no change gives 1.03", "least_change_taken_as_resolved": "0.65 eV"}}, "failed": {"barrier for electrons": "an error in a change of 1.63 eV, against a bar of 0.50 and 1.60 for predicting no change"}}, "known_limit": "Against 12 measured cases on GaN and SiC, ten of this method's conduction edges were within about 0.8 eV, as often high as low. MgO's was about 3 eV too low, and that of an oxide of Al and Ti 1.5 eV too high. So a change in the barrier for electrons between insulators was no better than predicting none.", "caveats": ["By our own rule, a cell is partly crystallised if its cations' strongest Bragg peak is over half a perfect crystal's. Glassy ones have 0.15 to 0.4 of it, and some lie between.", "The hybrid's gaps of these glasses can miss those of real films by about 2 eV either way. Silica's is 9.9 eV against a measured 8.9 (Afanas'ev and Stesmans, 2000), and MgO's barriers on GaN are 2.3 eV for holes and 0.1 for electrons, against a measured 1.2 and 2.8 (Supardan and colleagues, 2019)."], "quench_ps": 13.8, "partly_crystallised": false, "strongest_bragg_peak_of_the_cations": 0.202, "barriers_ev": {"electrons": 2.627, "holes": 1.008}, "r2scan_gap_at_one_k_point_ev": 2.272, "largest_force_left_ev_angstrom": 0.085, "structure_from_learned_potential": {"lattice_angstrom": [[9.567, 5.524, 0.0], [-9.567, 5.524, 0.0], [0.0, 0.0, 44.916]], "sites_fractional": [["Ga", 0.9957, 0.4918, 0.6238], ["Ga", 0.1659, 0.8381, 0.6247], ["Ga", 0.0009, 0.0013, 0.6237], ["Ga", 0.16, 0.3255, 0.6247], ["Ga", 0.3358, 0.6649, 0.6232], ["Ga", 0.3329, 0.1706, 0.6239], ["Ga", 0.4976, 0.5033, 0.6224], ["Ga", 0.6598, 0.8278, 0.6254], ["Ga", 0.4985, 0.9991, 0.6218], ["Ga", 0.6584, 0.3307, 0.6243], ["Ga", 0.8336, 0.6704, 0.6249], ["Ga", 0.8274, 0.1634, 0.6263], ["N", 0.1649, 0.666, 0.6124], ["N", 0.3315, 0.0022, 0.6099], ["N", 0.1656, 0.1654, 0.6094], ["N", 0.3249, 0.4935, 0.6098], ["N", 0.4982, 0.8316, 0.6089], ["N", 0.497, 0.3363, 0.6093], ["N", 0.6672, 0.6679, 0.6099], ["N", 0.8291, 0.9962, 0.612], ["N", 0.6661, 0.1687, 0.61], ["N", 0.8312, 0.4994, 0.6114], ["N", 0.9999, 0.835, 0.6101], ["N", 0.995, 0.3265, 0.6104], ["Ga", 0.1666, 0.6669, 0.5673], ["Ga", 0.3329, 0.0004, 0.5665], ["Ga", 0.1669, 0.1667, 0.5664], ["Ga", 0.3317, 0.4985, 0.5664], ["Ga", 0.5003, 0.833, 0.5661], ["Ga", 0.4997, 0.3335, 0.5663], ["Ga", 0.6673, 0.6674, 0.5666], ["Ga", 0.8324, 0.9994, 0.5675], ["Ga", 0.6675, 0.1676, 0.5667], ["Ga", 0.8328, 0.5, 0.5672], ["Ga", 0.0, 0.8336, 0.5667], ["Ga", 0.9993, 0.3319, 0.5668], ["N", 0.0, 0.5, 0.5526], ["N", 0.1667, 0.8333, 0.5526], ["N", 0.0, 0.0, 0.5526], ["N", 0.1667, 0.3333, 0.5526], ["N", 0.3333, 0.6667, 0.5526], ["N", 0.3333, 0.1667, 0.5526], ["N", 0.5, 0.5, 0.5526], ["N", 0.6667, 0.8333, 0.5526], ["N", 0.5, 0.0, 0.5526], ["N", 0.6667, 0.3333, 0.5526], ["N", 0.8333, 0.6667, 0.5526], ["N", 0.8333, 0.1667, 0.5526], ["Ga", 0.0, 0.5, 0.509], ["Ga", 0.1667, 0.8333, 0.509], ["Ga", 0.0, 0.0, 0.509], ["Ga", 0.1667, 0.3333, 0.509], ["Ga", 0.3333, 0.6667, 0.509], ["Ga", 0.3333, 0.1667, 0.509], ["Ga", 0.5, 0.5, 0.509], ["Ga", 0.6667, 0.8333, 0.509], ["Ga", 0.5, 0.0, 0.509], ["Ga", 0.6667, 0.3333, 0.509], ["Ga", 0.8333, 0.6667, 0.509], ["Ga", 0.8333, 0.1667, 0.509], ["N", 0.1667, 0.6667, 0.4948], ["N", 0.3333, 1.0, 0.4948], ["N", 0.1667, 0.1667, 0.4948], ["N", 0.3333, 0.5, 0.4948], ["N", 0.5, 0.8333, 0.4948], ["N", 0.5, 0.3333, 0.4948], ["N", 0.6667, 0.6667, 0.4948], ["N", 0.8333, 1.0, 0.4948], ["N", 0.6667, 0.1667, 0.4948], ["N", 0.8333, 0.5, 0.4948], ["N", 0.0, 0.8333, 0.4948], ["N", 1.0, 0.3333, 0.4948], ["Ga", 0.1667, 0.6667, 0.4512], ["Ga", 0.3333, 1.0, 0.4512], ["Ga", 0.1667, 0.1667, 0.4512], ["Ga", 0.3333, 0.5, 0.4512], ["Ga", 0.5, 0.8333, 0.4512], ["Ga", 0.5, 0.3333, 0.4512], ["Ga", 0.6667, 0.6667, 0.4512], ["Ga", 0.8333, 1.0, 0.4512], ["Ga", 0.6667, 0.1667, 0.4512], ["Ga", 0.8333, 0.5, 0.4512], ["Ga", 0.0, 0.8333, 0.4512], ["Ga", 1.0, 0.3333, 0.4512], ["N", 0.0, 0.5, 0.437], ["N", 0.1667, 0.8333, 0.437], ["N", 0.0, 0.0, 0.437], ["N", 0.1667, 0.3333, 0.437], ["N", 0.3333, 0.6667, 0.437], ["N", 0.3333, 0.1667, 0.437], ["N", 0.5, 0.5, 0.437], ["N", 0.6667, 0.8333, 0.437], ["N", 0.5, 0.0, 0.437], ["N", 0.6667, 0.3333, 0.437], ["N", 0.8333, 0.6667, 0.437], ["N", 0.8333, 0.1667, 0.437], ["Ga", 0.0, 0.5, 0.3934], ["Ga", 0.1667, 0.8333, 0.3934], ["Ga", 0.0, 0.0, 0.3934], ["Ga", 0.1667, 0.3333, 0.3934], ["Ga", 0.3333, 0.6667, 0.3934], ["Ga", 0.3333, 0.1667, 0.3934], ["Ga", 0.5, 0.5, 0.3934], ["Ga", 0.6667, 0.8333, 0.3934], ["Ga", 0.5, 0.0, 0.3934], ["Ga", 0.6667, 0.3333, 0.3934], ["Ga", 0.8333, 0.6667, 0.3934], ["Ga", 0.8333, 0.1667, 0.3934], ["N", 0.1667, 0.6667, 0.3791], ["N", 0.3333, 1.0, 0.3791], ["N", 0.1667, 0.1667, 0.3791], ["N", 0.3333, 0.5, 0.3791], ["N", 0.5, 0.8333, 0.3791], ["N", 0.5, 0.3333, 0.3791], ["N", 0.6667, 0.6667, 0.3791], ["N", 0.8333, 1.0, 0.3791], ["N", 0.6667, 0.1667, 0.3791], ["N", 0.8333, 0.5, 0.3791], ["N", 0.0, 0.8333, 0.3791], ["N", 1.0, 0.3333, 0.3791], ["H", 0.3333, 1.0, 0.3564], ["H", 0.1667, 0.1667, 0.3564], ["H", 0.3333, 0.5, 0.3564], ["H", 0.5, 0.8333, 0.3564], ["H", 0.6667, 0.6667, 0.3564], ["H", 0.6667, 0.1667, 0.3564], ["H", 0.8333, 0.5, 0.3564], ["H", 0.0, 0.8333, 0.3564], ["H", 1.0, 0.3333, 0.3564], ["Ga", 0.9993, 0.4993, 0.0013], ["Ga", 0.167, 0.8382, 0.0018], ["Ga", 0.0029, 0.0029, 0.0011], ["Ga", 0.1629, 0.337, 0.9985], ["Ga", 0.3315, 0.6704, 0.9989], ["Ga", 0.3369, 0.179, 0.997], ["Ga", 0.5055, 0.5071, 0.0039], ["Ga", 0.6654, 0.8318, 0.0017], ["Ga", 0.5011, 0.0045, 0.9994], ["Ga", 0.6695, 0.3369, 0.0025], ["Ga", 0.8424, 0.6714, 0.0001], ["Ga", 0.831, 0.1682, 0.0029], ["N", 0.1639, 0.6687, 0.0145], ["N", 0.3353, 0.0081, 0.0124], ["N", 0.1692, 0.174, 0.0134], ["N", 0.3321, 0.5021, 0.0136], ["N", 0.5001, 0.8377, 0.0139], ["N", 0.5024, 0.3371, 0.0144], ["N", 0.6765, 0.672, 0.0157], ["N", 0.8325, 0.0009, 0.014], ["N", 0.6647, 0.1674, 0.0163], ["N", 0.8352, 0.5031, 0.0149], ["N", 0.0014, 0.8374, 0.0157], ["N", 0.9984, 0.3329, 0.0154], ["Ga", 0.1665, 0.6669, 0.0579], ["Ga", 0.3341, 0.0019, 0.057], ["Ga", 0.1677, 0.1683, 0.0572], ["Ga", 0.3319, 0.5, 0.0575], ["Ga", 0.4996, 0.8341, 0.0576], ["Ga", 0.4997, 0.3327, 0.0581], ["Ga", 0.6691, 0.6679, 0.0587], ["Ga", 0.8334, 0.9999, 0.058], ["Ga", 0.6661, 0.1662, 0.0588], ["Ga", 0.8339, 0.5008, 0.0583], ["Ga", 0.9998, 0.8335, 0.0585], ["Ga", 0.0004, 0.3333, 0.0584], ["N", 0.0, 0.5, 0.0721], ["N", 0.1667, 0.8333, 0.0721], ["N", 0.0, 0.0, 0.0721], ["N", 0.1667, 0.3333, 0.0721], ["N", 0.3333, 0.6667, 0.0721], ["N", 0.3333, 0.1667, 0.0721], ["N", 0.5, 0.5, 0.0721], ["N", 0.6667, 0.8333, 0.0721], ["N", 0.5, 0.0, 0.0721], ["N", 0.6667, 0.3333, 0.0721], ["N", 0.8333, 0.6667, 0.0721], ["N", 0.8333, 0.1667, 0.0721], ["Ga", 0.0, 0.5, 0.1156], ["Ga", 0.1667, 0.8333, 0.1156], ["Ga", 0.0, 0.0, 0.1156], ["Ga", 0.1667, 0.3333, 0.1156], ["Ga", 0.3333, 0.6667, 0.1156], ["Ga", 0.3333, 0.1667, 0.1156], ["Ga", 0.5, 0.5, 0.1156], ["Ga", 0.6667, 0.8333, 0.1156], ["Ga", 0.5, 0.0, 0.1156], ["Ga", 0.6667, 0.3333, 0.1156], ["Ga", 0.8333, 0.6667, 0.1156], ["Ga", 0.8333, 0.1667, 0.1156], ["N", 0.1667, 0.6667, 0.1299], ["N", 0.3333, 1.0, 0.1299], ["N", 0.1667, 0.1667, 0.1299], ["N", 0.3333, 0.5, 0.1299], ["N", 0.5, 0.8333, 0.1299], ["N", 0.5, 0.3333, 0.1299], ["N", 0.6667, 0.6667, 0.1299], ["N", 0.8333, 1.0, 0.1299], ["N", 0.6667, 0.1667, 0.1299], ["N", 0.8333, 0.5, 0.1299], ["N", 0.0, 0.8333, 0.1299], ["N", 1.0, 0.3333, 0.1299], ["Ga", 0.1667, 0.6667, 0.1735], ["Ga", 0.3333, 1.0, 0.1735], ["Ga", 0.1667, 0.1667, 0.1735], ["Ga", 0.3333, 0.5, 0.1735], ["Ga", 0.5, 0.8333, 0.1735], ["Ga", 0.5, 0.3333, 0.1735], ["Ga", 0.6667, 0.6667, 0.1735], ["Ga", 0.8333, 1.0, 0.1735], ["Ga", 0.6667, 0.1667, 0.1735], ["Ga", 0.8333, 0.5, 0.1735], ["Ga", 0.0, 0.8333, 0.1735], ["Ga", 1.0, 0.3333, 0.1735], ["N", 0.0, 0.5, 0.1877], ["N", 0.1667, 0.8333, 0.1877], ["N", 0.0, 0.0, 0.1877], ["N", 0.1667, 0.3333, 0.1877], ["N", 0.3333, 0.6667, 0.1877], ["N", 0.3333, 0.1667, 0.1877], ["N", 0.5, 0.5, 0.1877], ["N", 0.6667, 0.8333, 0.1877], ["N", 0.5, 0.0, 0.1877], ["N", 0.6667, 0.3333, 0.1877], ["N", 0.8333, 0.6667, 0.1877], ["N", 0.8333, 0.1667, 0.1877], ["Ga", 0.0, 0.5, 0.2313], ["Ga", 0.1667, 0.8333, 0.2313], ["Ga", 0.0, 0.0, 0.2313], ["Ga", 0.1667, 0.3333, 0.2313], ["Ga", 0.3333, 0.6667, 0.2313], ["Ga", 0.3333, 0.1667, 0.2313], ["Ga", 0.5, 0.5, 0.2313], ["Ga", 0.6667, 0.8333, 0.2313], ["Ga", 0.5, 0.0, 0.2313], ["Ga", 0.6667, 0.3333, 0.2313], ["Ga", 0.8333, 0.6667, 0.2313], ["Ga", 0.8333, 0.1667, 0.2313], ["N", 0.1667, 0.6667, 0.2455], ["N", 0.3333, 1.0, 0.2455], ["N", 0.1667, 0.1667, 0.2455], ["N", 0.3333, 0.5, 0.2455], ["N", 0.5, 0.8333, 0.2455], ["N", 0.5, 0.3333, 0.2455], ["N", 0.6667, 0.6667, 0.2455], ["N", 0.8333, 1.0, 0.2455], ["N", 0.6667, 0.1667, 0.2455], ["N", 0.8333, 0.5, 0.2455], ["N", 0.0, 0.8333, 0.2455], ["N", 1.0, 0.3333, 0.2455], ["H", 0.3333, 1.0, 0.2683], ["H", 0.1667, 0.1667, 0.2683], ["H", 0.3333, 0.5, 0.2683], ["H", 0.5, 0.8333, 0.2683], ["H", 0.6667, 0.6667, 0.2683], ["H", 0.6667, 0.1667, 0.2683], ["H", 0.8333, 0.5, 0.2683], ["H", 0.0, 0.8333, 0.2683], ["H", 1.0, 0.3333, 0.2683], ["B", 0.329, 0.4976, 0.7871], ["B", 0.3527, 0.7614, 0.851], ["O", 0.0902, 0.1504, 0.7103], ["O", 0.8544, 0.6874, 0.6655], ["O", 0.5402, 0.0657, 0.9584], ["O", 0.9726, 0.1888, 0.8275], ["O", 0.0458, 0.7888, 0.7767], ["Lu", 0.8786, 0.5734, 0.7528], ["O", 0.3389, 0.2172, 0.9567], ["O", 0.3394, 0.814, 0.7114], ["Lu", 0.1516, 0.6895, 0.7999], ["Lu", 0.5311, 0.0659, 0.8989], ["O", 0.6671, 0.5476, 0.7778], ["O", 0.9846, 0.4603, 0.9606], ["O", 0.493, 0.2991, 0.7906], ["O", 0.1603, 0.5276, 0.7214], ["O", 0.2683, 0.7234, 0.875], ["O", 0.1199, 0.3423, 0.9574], ["O", 0.4994, 0.9994, 0.6622], ["Lu", 0.5237, 0.8637, 0.8025], ["O", 0.8113, 0.1452, 0.6674], ["B", 0.5724, 0.4436, 0.8746], ["O", 0.1451, 0.8445, 0.9603], ["O", 0.3233, 0.8278, 0.8275], ["O", 0.0634, 0.3262, 0.7494], ["O", 0.6522, 0.8021, 0.9603], ["Lu", 0.9898, 0.3441, 0.8604], ["O", 0.1652, 0.3183, 0.8727], ["O", 0.3106, 0.9679, 0.9085], ["Lu", 0.9642, 0.2776, 0.701], ["B", 0.0311, 0.7276, 0.9478], ["O", 0.7946, 0.0878, 0.726], ["O", 0.0326, 0.0201, 0.6655], ["O", 0.2284, 0.9382, 0.7265], ["O", 0.7282, 0.2622, 0.9091], ["O", 0.0301, 0.8878, 0.8914], ["B", 0.0315, 0.3824, 0.9467], ["O", 0.5255, 0.8789, 0.904], ["O", 0.6946, 0.3152, 0.962], ["O", 0.3278, 0.6216, 0.7912], ["Lu", 0.8448, 0.4872, 0.921], ["O", 0.6352, 0.452, 0.9025], ["O", 0.1226, 0.2736, 0.6658], ["O", 0.4915, 0.5341, 0.663], ["O", 0.7286, 0.3761, 0.7796], ["Lu", 0.1765, 0.04, 0.9303], ["O", 0.175, 0.8485, 0.6664], ["O", 0.9619, 0.9433, 0.7865], ["B", 0.8614, 0.1897, 0.8132], ["O", 0.3077, 0.8298, 0.7624], ["O", 0.8364, 0.1638, 0.7839], ["O", 0.3421, 0.1884, 0.665], ["Lu", 0.631, 0.6435, 0.7398], ["O", 0.3231, 0.6855, 0.9599], ["O", 0.5022, 0.6327, 0.9224], ["Lu", 0.7206, 0.2062, 0.7515], ["O", 0.801, 0.8236, 0.9111], ["Lu", 0.2167, 0.2531, 0.7525], ["B", 0.4848, 0.6569, 0.675], ["B", 0.6226, 0.41, 0.7823], ["O", 0.8528, 0.3744, 0.7221], ["O", 0.6103, 0.7967, 0.6662], ["B", 0.2822, 0.8554, 0.734], ["O", 0.6369, 0.3434, 0.6648], ["O", 0.0425, 0.526, 0.7665], ["O", 0.8959, 0.6601, 0.9596], ["B", 0.0936, 0.1488, 0.6798], ["Lu", 0.3631, 0.0328, 0.6878], ["O", 0.7951, 0.2382, 0.8322], ["Lu", 0.169, 0.6582, 0.6839], ["Lu", 0.4003, 0.1024, 0.7601], ["O", 0.7866, 0.1531, 0.9607], ["O", 0.0011, 0.9993, 0.9608], ["Lu", 0.9409, 0.9821, 0.8312], ["O", 0.5425, 0.5457, 0.9639], ["O", 0.487, 0.5021, 0.8738], ["Lu", 0.5948, 0.2158, 0.8246], ["B", 0.1618, 0.2261, 0.8935], ["O", 0.0559, 0.133, 0.9103], ["Lu", 0.3207, 0.297, 0.8433], ["B", 0.0818, 0.457, 0.7468], ["Lu", 0.8039, 0.9617, 0.7634], ["O", 0.3801, 0.2464, 0.7289], ["O", 0.6831, 0.5034, 0.7179], ["B", 0.8324, 0.2317, 0.9089], ["O", 0.816, 0.1167, 0.8958], ["O", 0.0451, 0.722, 0.8417], ["B", 0.0086, 0.5908, 0.8515], ["O", 0.834, 0.8128, 0.7321], ["O", 0.9246, 0.5088, 0.8743], ["Lu", 0.8487, 0.0063, 0.9342], ["O", 0.999, 0.6633, 0.7124], ["O", 0.0559, 0.674, 0.9232], ["O", 0.1939, 0.0514, 0.7742], ["O", 0.9703, 0.3449, 0.9168], ["Lu", 0.4418, 0.4066, 0.9251], ["O", 0.2914, 0.2308, 0.897], ["O", 0.4858, 0.6434, 0.707], ["Lu", 0.2993, 0.7702, 0.9217], ["Lu", 0.4903, 0.3729, 0.6909], ["Lu", 0.5973, 0.7482, 0.8824], ["B", 0.0713, 0.9246, 0.7783], ["Lu", 0.8241, 0.4922, 0.6857], ["O", 0.558, 0.3586, 0.8516], ["Lu", 0.9844, 0.8399, 0.6976], ["O", 0.5336, 0.0956, 0.7227], ["O", 0.0629, 0.5227, 0.8336], ["O", 0.1768, 0.0748, 0.841], ["Lu", 0.3687, 0.6733, 0.742], ["Lu", 0.2189, 0.9213, 0.8617], ["O", 0.9953, 0.4708, 0.6654], ["B", 0.8913, 0.8409, 0.8878], ["O", 0.5453, 0.069, 0.7881], ["O", 0.3742, 0.4847, 0.7584], ["O", 0.3521, 0.6525, 0.6645], ["O", 0.4692, 0.7503, 0.8464], ["B", 0.673, 0.1805, 0.9586], ["O", 0.2782, 0.3836, 0.8048], ["O", 0.7327, 0.9247, 0.811], ["O", 0.5814, 0.8076, 0.759], ["B", 0.5664, 0.6693, 0.9492], ["O", 0.4622, 0.0705, 0.8562], ["O", 0.8196, 0.8153, 0.8611], ["Lu", 0.639, 0.9857, 0.6915]]}, "structure_after_r2scan": {"lattice_angstrom": [[9.567, 5.524, 0.0], [-9.567, 5.524, 0.0], [0.0, 0.0, 44.916]], "sites_fractional": [["Ga", 0.9967, 0.4909, 0.6236], ["Ga", 0.1668, 0.8371, 0.625], ["Ga", 0.001, 0.9994, 0.6235], ["Ga", 0.1605, 0.3238, 0.6248], ["Ga", 0.3363, 0.6632, 0.6234], ["Ga", 0.3333, 0.1694, 0.6237], ["Ga", 0.4981, 0.5016, 0.6219], ["Ga", 0.6601, 0.8265, 0.6257], ["Ga", 0.499, 0.9983, 0.6223], ["Ga", 0.6592, 0.33, 0.6241], ["Ga", 0.8346, 0.6689, 0.625], ["Ga", 0.8273, 0.1615, 0.6265], ["N", 0.166, 0.6653, 0.612], ["N", 0.3322, 0.0012, 0.6098], ["N", 0.1657, 0.1641, 0.6091], ["N", 0.3249, 0.492, 0.6095], ["N", 0.4988, 0.8307, 0.6091], ["N", 0.4976, 0.3351, 0.609], ["N", 0.6683, 0.6673, 0.6098], ["N", 0.8292, 0.9946, 0.6119], ["N", 0.6666, 0.1674, 0.61], ["N", 0.832, 0.4982, 0.611], ["N", 0.0008, 0.8337, 0.6099], ["N", 0.9955, 0.3247, 0.6103], ["Ga", 0.1668, 0.6669, 0.5675], ["Ga", 0.333, 0.0003, 0.5667], ["Ga", 0.1669, 0.1667, 0.5664], ["Ga", 0.3315, 0.4983, 0.5665], ["Ga", 0.5003, 0.8331, 0.5664], ["Ga", 0.4997, 0.3334, 0.5663], ["Ga", 0.6677, 0.6676, 0.5668], ["Ga", 0.8323, 0.9992, 0.5677], ["Ga", 0.6675, 0.1674, 0.5669], ["Ga", 0.8329, 0.5, 0.5673], ["Ga", 0.0002, 0.8334, 0.5668], ["Ga", 0.9993, 0.3315, 0.567], ["N", 0.0, 0.5, 0.5526], ["N", 0.1667, 0.8333, 0.5526], ["N", 0.0, 0.0, 0.5526], ["N", 0.1667, 0.3333, 0.5526], ["N", 0.3333, 0.6667, 0.5526], ["N", 0.3333, 0.1667, 0.5526], ["N", 0.5, 0.5, 0.5526], ["N", 0.6667, 0.8333, 0.5526], ["N", 0.5, 0.0, 0.5526], ["N", 0.6667, 0.3333, 0.5526], ["N", 0.8333, 0.6667, 0.5526], ["N", 0.8333, 0.1667, 0.5526], ["Ga", 0.0, 0.5, 0.509], ["Ga", 0.1667, 0.8333, 0.509], ["Ga", 0.0, 0.0, 0.509], ["Ga", 0.1667, 0.3333, 0.509], ["Ga", 0.3333, 0.6667, 0.509], ["Ga", 0.3333, 0.1667, 0.509], ["Ga", 0.5, 0.5, 0.509], ["Ga", 0.6667, 0.8333, 0.509], ["Ga", 0.5, 0.0, 0.509], ["Ga", 0.6667, 0.3333, 0.509], ["Ga", 0.8333, 0.6667, 0.509], ["Ga", 0.8333, 0.1667, 0.509], ["N", 0.1667, 0.6667, 0.4948], ["N", 0.3333, 1.0, 0.4948], ["N", 0.1667, 0.1667, 0.4948], ["N", 0.3333, 0.5, 0.4948], ["N", 0.5, 0.8333, 0.4948], ["N", 0.5, 0.3333, 0.4948], ["N", 0.6667, 0.6667, 0.4948], ["N", 0.8333, 1.0, 0.4948], ["N", 0.6667, 0.1667, 0.4948], ["N", 0.8333, 0.5, 0.4948], ["N", 0.0, 0.8333, 0.4948], ["N", 1.0, 0.3333, 0.4948], ["Ga", 0.1667, 0.6667, 0.4512], ["Ga", 0.3333, 1.0, 0.4512], ["Ga", 0.1667, 0.1667, 0.4512], ["Ga", 0.3333, 0.5, 0.4512], ["Ga", 0.5, 0.8333, 0.4512], ["Ga", 0.5, 0.3333, 0.4512], ["Ga", 0.6667, 0.6667, 0.4512], ["Ga", 0.8333, 1.0, 0.4512], ["Ga", 0.6667, 0.1667, 0.4512], ["Ga", 0.8333, 0.5, 0.4512], ["Ga", 0.0, 0.8333, 0.4512], ["Ga", 1.0, 0.3333, 0.4512], ["N", 0.0, 0.5, 0.437], ["N", 0.1667, 0.8333, 0.437], ["N", 0.0, 0.0, 0.437], ["N", 0.1667, 0.3333, 0.437], ["N", 0.3333, 0.6667, 0.437], ["N", 0.3333, 0.1667, 0.437], ["N", 0.5, 0.5, 0.437], ["N", 0.6667, 0.8333, 0.437], ["N", 0.5, 0.0, 0.437], ["N", 0.6667, 0.3333, 0.437], ["N", 0.8333, 0.6667, 0.437], ["N", 0.8333, 0.1667, 0.437], ["Ga", 0.0, 0.5, 0.3934], ["Ga", 0.1667, 0.8333, 0.3934], ["Ga", 0.0, 0.0, 0.3934], ["Ga", 0.1667, 0.3333, 0.3934], ["Ga", 0.3333, 0.6667, 0.3934], ["Ga", 0.3333, 0.1667, 0.3934], ["Ga", 0.5, 0.5, 0.3934], ["Ga", 0.6667, 0.8333, 0.3934], ["Ga", 0.5, 0.0, 0.3934], ["Ga", 0.6667, 0.3333, 0.3934], ["Ga", 0.8333, 0.6667, 0.3934], ["Ga", 0.8333, 0.1667, 0.3934], ["N", 0.1667, 0.6667, 0.3791], ["N", 0.3333, 1.0, 0.3791], ["N", 0.1667, 0.1667, 0.3791], ["N", 0.3333, 0.5, 0.3791], ["N", 0.5, 0.8333, 0.3791], ["N", 0.5, 0.3333, 0.3791], ["N", 0.6667, 0.6667, 0.3791], ["N", 0.8333, 1.0, 0.3791], ["N", 0.6667, 0.1667, 0.3791], ["N", 0.8333, 0.5, 0.3791], ["N", 0.0, 0.8333, 0.3791], ["N", 1.0, 0.3333, 0.3791], ["H", 0.3333, 1.0, 0.3564], ["H", 0.1667, 0.1667, 0.3564], ["H", 0.3333, 0.5, 0.3564], ["H", 0.5, 0.8333, 0.3564], ["H", 0.6667, 0.6667, 0.3564], ["H", 0.6667, 0.1667, 0.3564], ["H", 0.8333, 0.5, 0.3564], ["H", 0.0, 0.8333, 0.3564], ["H", 1.0, 0.3333, 0.3564], ["Ga", 0.0, 0.4984, 0.001], ["Ga", 0.1681, 0.8381, 0.0016], ["Ga", 0.004, 0.0027, 0.0008], ["Ga", 0.164, 0.3364, 0.9984], ["Ga", 0.3322, 0.6697, 0.9987], ["Ga", 0.3379, 0.1788, 0.997], ["Ga", 0.5062, 0.5065, 0.004], ["Ga", 0.666, 0.831, 0.0014], ["Ga", 0.5022, 0.0043, 0.9993], ["Ga", 0.6704, 0.3366, 0.0023], ["Ga", 0.8439, 0.671, 0.9995], ["Ga", 0.8319, 0.1677, 0.0028], ["N", 0.1647, 0.6684, 0.0144], ["N", 0.3365, 0.0078, 0.0125], ["N", 0.17, 0.1735, 0.0136], ["N", 0.3331, 0.5016, 0.0137], ["N", 0.5011, 0.8373, 0.0139], ["N", 0.5036, 0.337, 0.0146], ["N", 0.6779, 0.6718, 0.0157], ["N", 0.8333, 0.0004, 0.014], ["N", 0.6659, 0.1674, 0.0163], ["N", 0.8363, 0.5029, 0.0149], ["N", 0.0023, 0.837, 0.0155], ["N", 0.9993, 0.3325, 0.0154], ["Ga", 0.1665, 0.6668, 0.0577], ["Ga", 0.3343, 0.0019, 0.0569], ["Ga", 0.1677, 0.1683, 0.057], ["Ga", 0.3319, 0.4999, 0.0574], ["Ga", 0.4997, 0.8341, 0.0574], ["Ga", 0.4998, 0.3326, 0.058], ["Ga", 0.6695, 0.668, 0.0585], ["Ga", 0.8335, 0.9998, 0.0578], ["Ga", 0.6661, 0.1662, 0.0588], ["Ga", 0.834, 0.5009, 0.058], ["Ga", 0.9997, 0.8334, 0.0582], ["Ga", 0.0005, 0.3333, 0.0583], ["N", 0.0, 0.5, 0.0721], ["N", 0.1667, 0.8333, 0.0721], ["N", 0.0, 0.0, 0.0721], ["N", 0.1667, 0.3333, 0.0721], ["N", 0.3333, 0.6667, 0.0721], ["N", 0.3333, 0.1667, 0.0721], ["N", 0.5, 0.5, 0.0721], ["N", 0.6667, 0.8333, 0.0721], ["N", 0.5, 0.0, 0.0721], ["N", 0.6667, 0.3333, 0.0721], ["N", 0.8333, 0.6667, 0.0721], ["N", 0.8333, 0.1667, 0.0721], ["Ga", 0.0, 0.5, 0.1156], ["Ga", 0.1667, 0.8333, 0.1156], ["Ga", 0.0, 0.0, 0.1156], ["Ga", 0.1667, 0.3333, 0.1156], ["Ga", 0.3333, 0.6667, 0.1156], ["Ga", 0.3333, 0.1667, 0.1156], ["Ga", 0.5, 0.5, 0.1156], ["Ga", 0.6667, 0.8333, 0.1156], ["Ga", 0.5, 0.0, 0.1156], ["Ga", 0.6667, 0.3333, 0.1156], ["Ga", 0.8333, 0.6667, 0.1156], ["Ga", 0.8333, 0.1667, 0.1156], ["N", 0.1667, 0.6667, 0.1299], ["N", 0.3333, 1.0, 0.1299], ["N", 0.1667, 0.1667, 0.1299], ["N", 0.3333, 0.5, 0.1299], ["N", 0.5, 0.8333, 0.1299], ["N", 0.5, 0.3333, 0.1299], ["N", 0.6667, 0.6667, 0.1299], ["N", 0.8333, 1.0, 0.1299], ["N", 0.6667, 0.1667, 0.1299], ["N", 0.8333, 0.5, 0.1299], ["N", 0.0, 0.8333, 0.1299], ["N", 1.0, 0.3333, 0.1299], ["Ga", 0.1667, 0.6667, 0.1735], ["Ga", 0.3333, 1.0, 0.1735], ["Ga", 0.1667, 0.1667, 0.1735], ["Ga", 0.3333, 0.5, 0.1735], ["Ga", 0.5, 0.8333, 0.1735], ["Ga", 0.5, 0.3333, 0.1735], ["Ga", 0.6667, 0.6667, 0.1735], ["Ga", 0.8333, 1.0, 0.1735], ["Ga", 0.6667, 0.1667, 0.1735], ["Ga", 0.8333, 0.5, 0.1735], ["Ga", 0.0, 0.8333, 0.1735], ["Ga", 1.0, 0.3333, 0.1735], ["N", 0.0, 0.5, 0.1877], ["N", 0.1667, 0.8333, 0.1877], ["N", 0.0, 0.0, 0.1877], ["N", 0.1667, 0.3333, 0.1877], ["N", 0.3333, 0.6667, 0.1877], ["N", 0.3333, 0.1667, 0.1877], ["N", 0.5, 0.5, 0.1877], ["N", 0.6667, 0.8333, 0.1877], ["N", 0.5, 0.0, 0.1877], ["N", 0.6667, 0.3333, 0.1877], ["N", 0.8333, 0.6667, 0.1877], ["N", 0.8333, 0.1667, 0.1877], ["Ga", 0.0, 0.5, 0.2313], ["Ga", 0.1667, 0.8333, 0.2313], ["Ga", 0.0, 0.0, 0.2313], ["Ga", 0.1667, 0.3333, 0.2313], ["Ga", 0.3333, 0.6667, 0.2313], ["Ga", 0.3333, 0.1667, 0.2313], ["Ga", 0.5, 0.5, 0.2313], ["Ga", 0.6667, 0.8333, 0.2313], ["Ga", 0.5, 0.0, 0.2313], ["Ga", 0.6667, 0.3333, 0.2313], ["Ga", 0.8333, 0.6667, 0.2313], ["Ga", 0.8333, 0.1667, 0.2313], ["N", 0.1667, 0.6667, 0.2455], ["N", 0.3333, 1.0, 0.2455], ["N", 0.1667, 0.1667, 0.2455], ["N", 0.3333, 0.5, 0.2455], ["N", 0.5, 0.8333, 0.2455], ["N", 0.5, 0.3333, 0.2455], ["N", 0.6667, 0.6667, 0.2455], ["N", 0.8333, 1.0, 0.2455], ["N", 0.6667, 0.1667, 0.2455], ["N", 0.8333, 0.5, 0.2455], ["N", 0.0, 0.8333, 0.2455], ["N", 1.0, 0.3333, 0.2455], ["H", 0.3333, 1.0, 0.2683], ["H", 0.1667, 0.1667, 0.2683], ["H", 0.3333, 0.5, 0.2683], ["H", 0.5, 0.8333, 0.2683], ["H", 0.6667, 0.6667, 0.2683], ["H", 0.6667, 0.1667, 0.2683], ["H", 0.8333, 0.5, 0.2683], ["H", 0.0, 0.8333, 0.2683], ["H", 1.0, 0.3333, 0.2683], ["B", 0.3331, 0.4909, 0.7865], ["B", 0.3583, 0.7597, 0.8507], ["O", 0.0953, 0.1436, 0.7098], ["O", 0.8595, 0.684, 0.6653], ["O", 0.5421, 0.0637, 0.9585], ["O", 0.9732, 0.1806, 0.8284], ["O", 0.0517, 0.7856, 0.7772], ["Lu", 0.8859, 0.5774, 0.7534], ["O", 0.3409, 0.2163, 0.9569], ["O", 0.348, 0.8122, 0.7112], ["Lu", 0.1566, 0.6833, 0.8], ["Lu", 0.5364, 0.0619, 0.8983], ["O", 0.6721, 0.5444, 0.7778], ["O", 0.9844, 0.4571, 0.9605], ["O", 0.4999, 0.294, 0.7894], ["O", 0.163, 0.5247, 0.7211], ["O", 0.274, 0.7209, 0.8748], ["O", 0.1211, 0.34, 0.9577], ["O", 0.5, 0.0003, 0.6624], ["Lu", 0.5287, 0.8586, 0.8018], ["O", 0.8101, 0.1406, 0.6672], ["B", 0.5746, 0.4404, 0.8739], ["O", 0.1488, 0.8449, 0.9603], ["O", 0.3282, 0.8244, 0.8271], ["O", 0.0707, 0.3233, 0.7488], ["O", 0.655, 0.8003, 0.9602], ["Lu", 0.989, 0.337, 0.8606], ["O", 0.1679, 0.3161, 0.8723], ["O", 0.3154, 0.9664, 0.9082], ["Lu", 0.9678, 0.2727, 0.7008], ["B", 0.0354, 0.7273, 0.9477], ["O", 0.8011, 0.0841, 0.7257], ["O", 0.0338, 0.0154, 0.6649], ["O", 0.2295, 0.9295, 0.7264], ["O", 0.7307, 0.2607, 0.9097], ["O", 0.0341, 0.8849, 0.8916], ["B", 0.0317, 0.3788, 0.9469], ["O", 0.5292, 0.8746, 0.9041], ["O", 0.6941, 0.3135, 0.962], ["O", 0.3319, 0.615, 0.7909], ["Lu", 0.8477, 0.487, 0.9203], ["O", 0.639, 0.449, 0.9016], ["O", 0.124, 0.2691, 0.6656], ["O", 0.4933, 0.5316, 0.6621], ["O", 0.7371, 0.3752, 0.7791], ["Lu", 0.1796, 0.0383, 0.9299], ["O", 0.1786, 0.8479, 0.6664], ["O", 0.9723, 0.9457, 0.7858], ["B", 0.8659, 0.1848, 0.8131], ["O", 0.3142, 0.8261, 0.7624], ["O", 0.845, 0.1593, 0.7837], ["O", 0.3431, 0.188, 0.6645], ["Lu", 0.6328, 0.637, 0.7399], ["O", 0.3265, 0.6808, 0.9597], ["O", 0.5073, 0.6301, 0.9223], ["Lu", 0.7286, 0.2034, 0.7517], ["O", 0.8048, 0.8217, 0.9112], ["Lu", 0.2214, 0.2462, 0.7523], ["B", 0.4853, 0.6524, 0.6749], ["B", 0.6298, 0.4068, 0.7819], ["O", 0.8576, 0.3689, 0.7215], ["O", 0.6096, 0.7943, 0.6663], ["B", 0.2887, 0.8513, 0.7339], ["O", 0.6386, 0.3437, 0.6642], ["O", 0.0457, 0.5217, 0.7663], ["O", 0.8995, 0.6595, 0.9593], ["B", 0.0968, 0.144, 0.6794], ["Lu", 0.3656, 0.036, 0.6886], ["O", 0.7985, 0.2349, 0.8313], ["Lu", 0.1712, 0.6569, 0.6844], ["Lu", 0.4079, 0.0968, 0.7601], ["O", 0.7879, 0.152, 0.9609], ["O", 0.0038, 0.9995, 0.9607], ["Lu", 0.9439, 0.9749, 0.8309], ["O", 0.5438, 0.5431, 0.9641], ["O", 0.491, 0.5005, 0.8732], ["Lu", 0.5987, 0.212, 0.8243], ["B", 0.1641, 0.225, 0.8935], ["O", 0.0569, 0.1305, 0.9099], ["Lu", 0.322, 0.2929, 0.8432], ["B", 0.0854, 0.4531, 0.7465], ["Lu", 0.8094, 0.9568, 0.7629], ["O", 0.3812, 0.2352, 0.7275], ["O", 0.683, 0.4972, 0.7177], ["B", 0.8345, 0.2296, 0.9091], ["O", 0.816, 0.1147, 0.8955], ["O", 0.0494, 0.7176, 0.8415], ["B", 0.012, 0.5862, 0.8514], ["O", 0.8391, 0.8031, 0.7328], ["O", 0.9271, 0.5058, 0.8743], ["Lu", 0.8503, 0.0039, 0.9338], ["O", 0.0006, 0.6597, 0.7124], ["O", 0.0612, 0.673, 0.9233], ["O", 0.2032, 0.0469, 0.7739], ["O", 0.9726, 0.3406, 0.917], ["Lu", 0.4471, 0.405, 0.9249], ["O", 0.2938, 0.23, 0.8973], ["O", 0.486, 0.6336, 0.7066], ["Lu", 0.3038, 0.7678, 0.9213], ["Lu", 0.4923, 0.3733, 0.6908], ["Lu", 0.6008, 0.743, 0.882], ["B", 0.0794, 0.9222, 0.7783], ["Lu", 0.8257, 0.4867, 0.6863], ["O", 0.5585, 0.354, 0.851], ["Lu", 0.9897, 0.8378, 0.6978], ["O", 0.5403, 0.0913, 0.7228], ["O", 0.0657, 0.5172, 0.8338], ["O", 0.1808, 0.0703, 0.8409], ["Lu", 0.372, 0.6681, 0.7417], ["Lu", 0.2225, 0.9171, 0.8615], ["O", 0.9986, 0.4703, 0.6649], ["B", 0.8949, 0.8367, 0.888], ["O", 0.5537, 0.0659, 0.7878], ["O", 0.3802, 0.4796, 0.7578], ["O", 0.3521, 0.6481, 0.6644], ["O", 0.4758, 0.7504, 0.8462], ["B", 0.6742, 0.1795, 0.9588], ["O", 0.281, 0.3758, 0.8039], ["O", 0.7375, 0.9168, 0.8101], ["O", 0.5861, 0.8042, 0.7578], ["B", 0.5692, 0.6672, 0.9493], ["O", 0.4671, 0.0658, 0.8558], ["O", 0.8229, 0.8085, 0.8612], ["Lu", 0.6366, 0.9826, 0.6925]]}, "definitions": "The barrier for holes is the channel's valence edge less the insulator's, and that for electrons is the insulator's conduction edge less the channel's. By our own rule, the glass's valence edge passes over one filled level for every 20 anions, which in oxides usually puts it 0.2 to 0.7 eV under the highest, and with nitrogen can put it further. Its conduction edge passes over up to as many empty levels that are spread over fewer than ten atoms.", "run_times": ["r²SCAN and HSE06 on the channel's crystal (4 atoms): 11 s on 16 vCPUs (Intel Xeon).", "melt, quench and vibrations of the glass with PET-MAD, 6 runs (110 atoms): 1,332 to 1,595 s each on 4 vCPUs (Intel Xeon).", "r²SCAN relaxation of the glass in the DFT code, 6 runs (110 atoms): 280 to 858 s each on 16 vCPUs (AMD EPYC, Intel Xeon).", "levels of the glass in the DFT code, once with HSE06 and twice with dielectric-dependent PBE0, 6 runs (110 atoms): 381 to 965 s each on 16 vCPUs (AMD EPYC).", "melt and quench of the insulator on the channel with PET-MAD, 10 runs (292 atoms): 625 to 1,617 s each on 16 vCPUs (AMD EPYC, Intel Xeon).", "r²SCAN relaxation of the stack in the DFT code, 10 runs (382 atoms): 405 to 1,463 s each on 16 vCPUs (AMD EPYC, Intel Xeon)."]}